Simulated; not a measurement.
{"formula": "Sc3RhB7", "space_group": "Cmcm", "property": "orbital make-up of the electronic states", "method": {"name": "r²SCAN, with Löwdin's projections of the states", "program": "our DFT code", "known_error": "In our tests on 61 crystals, our DFT code and VASP agreed within 0.05 eV on a centre and 1 point on a share nine times in ten, but another choice of orbitals often changes a share by 10 to 60% of itself, and typically moves a centre by 0.1 eV, or by 0.3 for an early metal's d and 0.7 for a metal's p."}, "notes": ["Our DFT code projects the states on free atoms' orbitals, made orthogonal by Löwdin's method, and our own script averages over energy, so counts and shares are approximate.", "A shell's centre is the mean energy of the middle 80% of its filled states, over all its element's atoms, and its marks are the means around their 10% and 90% points. Its count includes its share of the bonds, so a formally empty shell has one too.", "Energies are from the Fermi level, and states are counted down to −12 eV, or −17 for Sc 3d and B 2p. A shell may have gaps between its marks, so its centre is a mean and needn't be a level. Weight in a distant band can pull a mark far out, and the centre too.", "Densities of states are of both spins, and are converged to about 5%, except beside narrow peaks and in dips. Those at the Fermi level are averaged over about 0.1 eV, so beside a steep edge they take in its tail.", "The rest of the states lies in shells that aren't named, such as most elements' outer s, or in no orbital, as between the atoms. Most metals' empty p shells aren't projected on, so their neighbours' counts and shares take in part of that weight.", "The d shell of Sc is wide enough to take in part of the neighbours' states, so its weight in the filled states and at the Fermi level can be too high."], "structure": {"cell": {"a": 3.322, "b": 14.902, "c": 9.022}, "sites": [["Sc", "4c", 0, 0.2499, 0.25], ["Sc", "8f", 0, 0.1078, 0.5568], ["Rh", "4c", 0, 0.0512, 0.25], ["B", "4c", 0, 0.4442, 0.25], ["B", "8f", 0, 0.272, 0.533], ["B", "8f", 0, 0.3662, 0.6505], ["B", "8f", 0, 0.4835, 0.5938]], "relaxed_in": "r²SCAN", "starting_structure": "a calculated one from the Alexandria database"}, "values": {"filled_shells": {"Sc 3d": {"electrons_per_atom": 1.8, "centre_eV": -2.85, "lower_mark_eV": -8.0, "upper_mark_eV": -0.3}, "Rh 4d": {"electrons_per_atom": 7.9, "centre_eV": -4.66, "lower_mark_eV": -8.1, "upper_mark_eV": -2.1}, "B 2p": {"electrons_per_atom": 2.6, "centre_eV": -4.62, "lower_mark_eV": -9.4, "upper_mark_eV": -1.8}}, "states_at_the_fermi_level_per_eV_per_atom": 0.27, "mean_states_per_eV_per_atom_in_ranges_from_the_fermi_level": {"−1.5 to 0 eV": 0.2, "−0.3 to 0 eV": 0.28, "0 to 0.3 eV": 0.32, "0 to 1.5 eV": 0.29}, "shares_at_the_fermi_level_percent": {"Sc 3d": 55, "B 2p": 24, "Rh 4d": 16, "the rest": 5}, "states_at_the_fermi_level_per_eV_per_atom_of_its_element": {"Sc 3d": 0.54, "Rh 4d": 0.48, "B 2p": 0.1}}, "ground_state": {"method": "r²SCAN", "program": "our DFT code", "energy_above_hull_meV_per_atom": 54, "magnetic_order": "none"}, "notes_on_the_results": {"notes": ["Within 1.5 eV of the Fermi level the density of states, per eV and atom and averaged over about 0.1 eV, is highest (0.35) at −0.35 eV. Within 1.5 eV of the Fermi level it is lowest (0.096) at −1.20 eV."]}, "run_times": {"this_property": ["Our DFT code, r²SCAN single point with density of states (22 atoms, 484 k-points, 3,200-point k-mesh for the density of states): 1.7 min on 16 vCPUs (AMD EPYC)."]}}